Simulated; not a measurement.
{"formula": "BaNiF5", "space_group": "P2_12_12_1", "property": "orbital make-up of the electronic states", "method": {"name": "r²SCAN+U (U = 2.4 eV on Ni), with Löwdin's projections of the states", "program": "our DFT code", "known_error": "In our tests on eleven compounds of Cr to Ni, VASP's U, which acts on other orbitals than our DFT code's, gave the d states 1 to 9 points more of the valence edge, in one made the lowest empty state another band's, and moved the d states' centre up by up to 0.4 eV and the anion's p down by up to 0.6 in the five where those were compared, while another choice of orbitals often changes a share by 10 to 60% of itself."}, "notes": ["Our DFT code projects the states on free atoms' orbitals, made orthogonal by Löwdin's method, and our own script averages over energy, so counts and shares are approximate.", "A shell's centre is the mean energy of the middle 80% of its filled states, over all its element's atoms, and its marks are the means around their 10% and 90% points. Its count includes its share of the bonds, so a formally empty shell has one too.", "What a shell has below the lowest energy that is counted, as in the 2s bands of N, O and F, is left out, so its count can be short.", "Energies are from the valence-band top, and states are counted down to −12 eV, or −17 for Ba 5p. A shell may have gaps between its marks, so its centre is a mean and needn't be a level. Weight in a distant band can pull a mark far out, and the centre too.", "The U lowers the filled states of the shell that it acts on and raises the empty ones, so these figures depend on its size.", "The shares of the highest filled and the lowest empty state are means over any states that are degenerate with them. Those within 0.3 eV can differ, since a flatter band nearby can outweigh that state.", "The rest of the states lies in shells that aren't named, such as most elements' outer s, or in no orbital, as between the atoms. Most metals' empty p shells aren't projected on, so their neighbours' counts and shares take in part of that weight.", "The empty d shell of Ba is projected on for the shares, and not for the counts.", "The d shell of Ba is wide enough to take in part of the neighbours' states, so its weight in the filled states can be too high.", "These states are calculated without spin–orbit coupling, which would split Ba 5p.", "The remaining notes are on the crystal's structure and ground state.", "In our tests on five chlorides and bromides, the gap in r²SCAN with a U was up to 1.5 eV too narrow. We have tested no fluoride, whose gap may be several eV too narrow.", "r²SCAN+U can choose the wrong magnetic order, or give one to a crystal that really has none."], "caution": "The crystal's structure or ground state is in some doubt; see the notes after the results.", "values": {"filled_shells": {"Ba 5p": {"electrons_per_atom": 6.0, "centre_eV": -9.32, "lower_mark_eV": -9.5, "upper_mark_eV": -8.1}, "Ni 3d": {"electrons_per_atom": 7.9, "centre_eV": -3.21, "lower_mark_eV": -5.2, "upper_mark_eV": -1.0}, "F 2p": {"electrons_per_atom": 5.7, "centre_eV": -2.59, "lower_mark_eV": -4.8, "upper_mark_eV": -1.2}}, "shares_within_0.3_eV_of_the_valence_band_top_percent": {"F 2p": 64, "Ni 3d": 34, "Ba 5d": 1, "the rest": 2}, "shares_within_0.3_eV_of_the_conduction_band_bottom_percent": {"Ni 3d": 51, "F 2p": 46, "Ba 5d": 1, "the rest": 2}, "shares_of_the_highest_filled_state_percent": {"F 2p": 65, "Ni 3d": 33, "the rest": 1}, "shares_of_the_lowest_empty_state_percent": {"Ni 3d": 52, "F 2p": 44, "Ba 5d": 1, "the rest": 2}, "other_spins_edge_below_the_valence_band_top_eV": 0.9, "other_spins_edge_above_the_conduction_band_bottom_eV": 1.52, "top_and_bottom_have_opposite_spins": false}, "structure": {"cell": {"a": 4.801, "b": 5.72, "c": 13.809}, "sites": [["Ba", "4a", 0.2295, 0.1433, 0.1599], ["Ni", "4a", 0.1562, 0.1313, 0.4166], ["F", "4a", 0.0055, 0.8983, 0.4859], ["F", "4a", 0.0451, 0.8737, -0.0009], ["F", "4a", 0.1402, 0.6343, 0.1645], ["F", "4a", 0.1892, 0.1038, 0.8269], ["F", "4a", 0.208, 0.6298, 0.844]], "relaxed_in": "r²SCAN+U (U = 2.4 eV on Ni)", "starting_structure": "a guess, made by putting other elements into another crystal's structure, and relaxing or resizing it with learned potentials"}, "ground_state": {"method": "r²SCAN+U", "program": "our DFT code", "energy_above_hull_meV_per_atom": 0, "magnetic_order": "ferromagnetic"}, "notes_on_the_results": {"notes": ["The highest energy at which Ba 5p holds most of the states is −9.10 eV, and the next band begins 3.05 eV above that.", "The remaining notes are on the crystal's structure and ground state.", "The electrons with a U may settle in several states, and this is the lowest that a search found in this cell."]}, "run_times": {"this_property": ["Our DFT code, r²SCAN+U single point with density of states, 2 runs (28 atoms, 75 k-points, 480-point k-mesh for the density of states, spin-polarised): 3.8 to 4.3 min each on 16 vCPUs (AMD EPYC).", "Of these, the runs added for the analysis of the shells (methods run: r²SCAN+U) used 69 vCPU-minutes.", "Of these, the runs added for the analysis of the band edges (methods run: r²SCAN+U) used 61 vCPU-minutes.", "A calculation may also rest on runs that weren't added for it."]}}